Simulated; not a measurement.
{"series": "Exchange of OiPr in Ti(OiPr)4 with a co-reactant, in the gas", "what_changes": "the co-reactant", "about": "These values are gathered from the members' own records, and the series may have further members that aren't given here. A pair of members is compared in the methods that have both. The methods disagree on it if two put it in opposite orders, each by more than any stated margin, and it's otherwise too close to tell if one is within that margin. Signs are counted likewise. A percentage is null where the mean size is within the margin. Agreement between methods doesn't show that they're right.", "quantities": [{"quantity": "the reaction's enthalpy at 298 K, in kJ/mol", "methods_and_checks": ["Single points, in Gaussian bases, on PBE0-D3(BJ) structures, with shared vibrational and spin–orbit terms. CCSD(T) is in a triple-zeta basis, with MP2's correction to quadruple zeta. A member may never have been made. The check that follows covers only the members that are marked as within it. On 30 measured exchange enthalpies (nearly all the mean, per ligand, of replacing all of a centre's halides, methyls or hydrides with HF or water), ωB97M-V is off by a mean of 5 kJ/mol (11%), and passes the marks that were set beforehand."], "members": [{"member": "H2, which leaves H on the centre and gives H–OiPr", "ωB97M-V": 136.4, "PBE0-D3(BJ)": 138.9, "r²SCAN-D4": 153.7, "ωB97M(2)": 144.0}, {"member": "SiH4, which leaves H on the centre and gives SiH3–OiPr", "ωB97M-V": 63.0, "PBE0-D3(BJ)": 73.1, "r²SCAN-D4": 78.0, "ωB97M(2)": 70.4}, {"member": "HF, which leaves F on the centre and gives H–OiPr", "ωB97M-V": -43.9, "PBE0-D3(BJ)": -41.5, "r²SCAN-D4": -46.1, "ωB97M(2)": -40.4}, {"member": "NH3, which leaves NH2 on the centre and gives H–OiPr", "ωB97M-V": 73.3, "PBE0-D3(BJ)": 74.3, "r²SCAN-D4": 76.8, "ωB97M(2)": 77.1}, {"member": "H2O, which leaves OH on the centre and gives H–OiPr", "ωB97M-V": 15.0, "PBE0-D3(BJ)": 16.8, "r²SCAN-D4": 15.8, "ωB97M(2)": 18.5}, {"member": "H2S, which leaves SH on the centre and gives H–OiPr", "ωB97M-V": 35.5, "PBE0-D3(BJ)": 29.0, "r²SCAN-D4": 32.7, "ωB97M(2)": 31.7}], "agreement": {"margin": 4.0, "all methods": {"on_each_member's_sign": {"agree": 6, "disagree": 0}, "on_each_pair's_order": {"agree": 14, "disagree": 0, "too_close_to_tell": 1}}, "PBE0-D3(BJ) against ωB97M-V": {"on_each_member's_sign": {"agree": 6, "disagree": 0}, "on_each_pair's_order": {"agree": 14, "disagree": 0, "too_close_to_tell": 1}, "mean_difference": 1.88, "mean_absolute_difference_as_percent_of_the_mean_size": 6.6, "mean_absolute_difference_in_changes_between_members_as_percent_of_their_mean_size": 8.0}, "r²SCAN-D4 against ωB97M-V": {"on_each_member's_sign": {"agree": 6, "disagree": 0}, "on_each_pair's_order": {"agree": 14, "disagree": 0, "too_close_to_tell": 1}, "mean_difference": 5.27, "mean_absolute_difference_as_percent_of_the_mean_size": 11.3, "mean_absolute_difference_in_changes_between_members_as_percent_of_their_mean_size": 14.0}, "ωB97M(2) against ωB97M-V": {"on_each_member's_sign": {"agree": 6, "disagree": 0}, "on_each_pair's_order": {"agree": 15, "disagree": 0}, "mean_difference": 3.67, "mean_absolute_difference_as_percent_of_the_mean_size": 8.1, "mean_absolute_difference_in_changes_between_members_as_percent_of_their_mean_size": 6.3}}}, {"quantity": "the saddle point's enthalpy over the separate reactants at 298 K, in kJ/mol", "methods_and_checks": ["Single points, in Gaussian bases, on PBE0-D3(BJ) structures, with shared vibrational and spin–orbit terms. CCSD(T) is in a triple-zeta basis, with MP2's correction to quadruple zeta. A member may never have been made. The check that follows covers only the members that are marked as within it. A check on 9 measured activation energies (of β-hydride elimination from alkyls of B, Al and Ga, and of the decay of SiH4, Si2H6 and GeH4) missed its marks, as only 5 gave a saddle in PBE0. With ωB97M-V added for such saddles, 9 of the same cases give one, and ωB97M-V is off by a mean of 10 kJ/mol (6.3%), and most on Si2H6, whose saddle lies under its products. Its changes between like molecules are 83% off, and too few are clear for a verdict. Any complex of the two reactants isn't calculated here. Where a Lewis acid meets a base such as NH3 or H2O, the barrier from their complex can be higher by 100 kJ/mol or more."], "members": [{"member": "H2, which leaves H on the centre and gives H–OiPr", "ωB97M-V": 145.2, "PBE0-D3(BJ)": 134.3, "r²SCAN-D4": 133.8, "ωB97M(2)": 143.9}, {"member": "SiH4, which leaves H on the centre and gives SiH3–OiPr", "note": "In enthalpy the saddle lies below the separate products, so parting those takes more than this barrier. ", "ωB97M-V": 54.9, "PBE0-D3(BJ)": 49.7, "r²SCAN-D4": 53.2, "ωB97M(2)": 52.7}, {"member": "HF, which leaves F on the centre and gives H–OiPr", "note": "The saddle lies below the separate reactants, which first bind to each other.", "ωB97M-V": -26.1, "PBE0-D3(BJ)": -24.9, "r²SCAN-D4": -37.3, "ωB97M(2)": -25.5}, {"member": "NH3, which leaves NH2 on the centre and gives H–OiPr", "note": "In enthalpy the saddle lies below the separate products, so parting those takes more than this barrier.", "ωB97M-V": 55.7, "PBE0-D3(BJ)": 52.1, "r²SCAN-D4": 47.2, "ωB97M(2)": 55.9}, {"member": "H2O, which leaves OH on the centre and gives H–OiPr", "note": "In enthalpy the saddle lies below the separate products, so parting those takes more than this barrier.", "ωB97M-V": 13.9, "PBE0-D3(BJ)": 13.1, "r²SCAN-D4": 3.8, "ωB97M(2)": 12.9}, {"member": "H2S, which leaves SH on the centre and gives H–OiPr", "note": "In enthalpy the saddle lies below the separate products, so parting those takes more than this barrier.", "ωB97M-V": 31.6, "PBE0-D3(BJ)": 19.8, "r²SCAN-D4": 14.9, "ωB97M(2)": 27.3}], "agreement": {"margin": 4.0, "all methods": {"on_each_member's_sign": {"agree": 5, "disagree": 0, "too_close_to_tell": 1}, "on_each_pair's_order": {"agree": 14, "disagree": 0, "too_close_to_tell": 1}}, "PBE0-D3(BJ) against ωB97M-V": {"on_each_member's_sign": {"agree": 6, "disagree": 0}, "on_each_pair's_order": {"agree": 14, "disagree": 0, "too_close_to_tell": 1}, "mean_difference": -5.18, "mean_absolute_difference_as_percent_of_the_mean_size": 10.2, "mean_absolute_difference_in_changes_between_members_as_percent_of_their_mean_size": 9.6}, "r²SCAN-D4 against ωB97M-V": {"on_each_member's_sign": {"agree": 5, "disagree": 0, "too_close_to_tell": 1}, "on_each_pair's_order": {"agree": 14, "disagree": 0, "too_close_to_tell": 1}, "mean_difference": -9.93, "mean_absolute_difference_as_percent_of_the_mean_size": 18.2, "mean_absolute_difference_in_changes_between_members_as_percent_of_their_mean_size": 8.4}, "ωB97M(2) against ωB97M-V": {"on_each_member's_sign": {"agree": 6, "disagree": 0}, "on_each_pair's_order": {"agree": 14, "disagree": 0, "too_close_to_tell": 1}, "mean_difference": -1.33, "mean_absolute_difference_as_percent_of_the_mean_size": 2.9, "mean_absolute_difference_in_changes_between_members_as_percent_of_their_mean_size": 3.2}}}]}